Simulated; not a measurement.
{"formula": "RuVSe4", "space_group": "P1", "property": "magnetic ground state among collinear orders", "method": {"name": "r²SCAN+rVV10", "program": "dft", "known_error": "On metals of V to Ni other than oxides and halides in our tests, it told rightly whether a magnet has a net moment or is an antiferromagnet in 82 of 96, made strong magnets' net moments 14% too large on average, and gave moments to 13 of 22 that have no magnetic order. Its competing phases and elements may have used any of our builds. Put on one zero, their energies agreed within 0.13 meV per atom in nine of ten, but about one magnetic run in fifty ended in another state."}, "caution": "Some of these results are doubtful; see the notes after them.", "structure": {"cell": {"a": 5.867, "b": 6.633, "c": 6.88, "alpha": 104.23, "beta": 110.77, "gamma": 90.05}, "sites": [["Ru", "1a", 0, 0, 0], ["Ru", "1a", 0.0008, 0.5652, 0.0039], ["V", "1a", 0.4036, 0.2864, 0.0184], ["V", "1a", 0.4043, 0.7865, 0.018], ["Se", "1a", 0.0108, 0.2194, 0.7494], ["Se", "1a", 0.023, 0.7068, 0.7169], ["Se", "1a", 0.4109, 0.1045, 0.2868], ["Se", "1a", 0.4131, 0.606, 0.2882], ["Se", "1a", 0.5398, 0.9761, 0.7996], ["Se", "1a", 0.5416, 0.4862, 0.8012], ["Se", "1a", 0.8735, 0.8453, 0.2394], ["Se", "1a", 0.8816, 0.3324, 0.2032]], "relaxed_in": "r²SCAN+rVV10", "starting_structure": "a calculated one from the Alexandria database"}, "values": {"magnetic_order": "none", "kind_of_order_is_decided_in_this_method": true, "net_moment_μB_per_formula_unit": 0.0}, "ground_state": {"method": "r²SCAN+rVV10", "program": "dft", "energy_above_hull_meV_per_atom": 46}, "notes_on_the_results": {"notes": ["The crystal's relaxation began in space group Cm with 6 atoms in the primitive cell, and didn't keep that symmetry.", "No lower state came from starting with parallel or opposed spins."]}}